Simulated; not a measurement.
{"formula": "GaN", "space_group": "F-43m", "property": "spin–orbit splittings at the band edges", "method": {"name": "r²SCAN with spin–orbit coupling", "program": "dft", "known_error": "In our tests on 11 semiconductors with no atom heavier than tellurium, r²SCAN's split-off energies were typically 5% under the measured ones (in Carrier and Wei, arXiv:cond-mat/0403409), while its gaps are usually too narrow, and its spin splittings have had only one test against measurement (Sakano et al., arXiv:1205.3005)."}, "notes": ["The bands, and so the gap, were made self-consistent with spin–orbit coupling, with no atom moved.", "The remaining notes are on the crystal's structure and ground state.", "The gap in r²SCAN is typically 20 to 30% too narrow, by our tests."], "structure": {"cell": {"a": 4.498}, "sites": [["Ga", "4a", 0, 0, 0], ["N", "4c", 0.25, 0.25, 0.25]], "relaxed_in": "r²SCAN", "starting_structure": "a calculated one from the Open Quantum Materials Database"}, "values": {"r²SCAN_gap_without_the_coupling_eV": 2.17, "r²SCAN_gap_with_the_coupling_eV": 2.17, "valence_top_at": "Γ", "conduction_bottom_at": "Γ", "valence_split_off_energy_eV": 0.01, "valence_spin_splitting_meV": 0, "conduction_spin_splitting_meV": 0, "conduction_spin_splitting_coefficient_α_eV_Å": "under 0.05"}, "measured": ["Measured: band gap 3.3 eV (zincblende, 0 K, direct).", "Measured: band gap 3.23 eV (β, 300 K, direct).", "Measured: band gap 3.3 eV (cubic)."], "ground_state": {"method": "r²SCAN", "program": "dft", "energy_above_hull_meV_per_atom": 7, "magnetic_order": "none"}, "notes_on_the_results": {"notes": ["Without the coupling, the valence edge at Γ is a threefold level. With it, the edge there is fourfold, counting spins, and a twofold level lies 10 meV lower, which is the split-off energy.", "Without the coupling, the conduction edge isn't a threefold level that lies clear of the other bands, so it gets no split-off energy.", "Spins at the valence edge: the band's two branches lie within 1 meV of each other. At Γ the level is fourfold, or nearly, so no one Rashba coefficient describes it.", "Spins at the conduction edge: the band's two branches lie within 1 meV of each other. Near Γ they have no splitting that is linear in k, or one with a coefficient under 0.05 eV Å.", "The remaining notes are on the crystal's structure and ground state.", "The crystal lies 7 meV per atom above another structure of this formula, one from the Materials Project in space group P6_3mc."]}, "run_times": {"this_property": ["r²SCAN+SOC single point with band energies (2 atoms, 7×7×7 k-mesh, with a search for the band edges): 3 s on 4 vCPUs (AMD EPYC)."]}}